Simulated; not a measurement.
{"material": "amorphous Zr₀.₆Ta₀.₄O₂.₂ on GaAs", "family": "amorphous insulators on silicon, germanium and other cubic channels", "design": {"channel": "GaAs", "host": "Zr", "guest": "Ta", "share": 0.4, "nitrogen": 0}, "what": "one periodic stack of amorphous Zr₀.₆Ta₀.₄O₂.₂ and GaAs(001), with two interfaces", "formula": "Ga48Ta16Zr24As40O100", "method": "A stack is periodic, with two abrupt interfaces on GaAs(001), and has no native oxide, interlayer, hydrogen or fixed charge. Both of the channel's faces end in Ga. The insulator has just enough extra anions to take the electrons of the faces' cut bonds. The insulator was melted and quenched between the faces by the learned potential PET-MAD, with every mass set to 25 u, under restraints that keep the channel whole, its back bonds free of anions, the anions apart and the film unpolarised. Then r²SCAN relaxed it for up to about eight steps at one k-point, with the channel's inner planes held, and lined up the two sides by the potentials at their atoms. The insulator's edges are medians over 6 cells of the glass alone, which PET-MAD quenched and r²SCAN relaxed. They are from PBE0 with 1/ε∞ of exact exchange, in one snapshot of PET-MAD's zero-point and 300 K vibrations. The channel's edges are HSE06's at r²SCAN's lattice, with the valence edge raised as spin–orbit coupling raises r²SCAN's. The code is our DFT code, but for the channel's lattice and spin–orbit shift and the glass's ε∞, which are VASP's.", "check_against_measurements": {"summary": "This method failed its check, against internal photoemission from one group on 12 channels and photoemission from seven groups on silicon. Between channels, a change in the insulator's conduction edge over the channel's valence edge was 0.68 eV off (root mean square), where 0.5 was allowed and predicting no change gives 0.70. A change of insulator was 0.69 eV off for electrons, against 0.64, and 0.87 for holes, against 0.92. Without silica, both were about twice as far off as predicting no change. Against internal photoemission, the conduction edges of insulators other than silica lay 0.5 eV too low on silicon, on average, and 0.5 eV too high on germanium. Barriers for holes were 0.7 eV too high on average, and Al₂O₃'s and HfO₂'s on silicon 0.9 to 2.3 eV too high. Nine of the alloy channels weren't compared, SiGe among them. The channel's gap, which the barrier for electrons subtracts, is unchecked, as are the density, the permittivity and the bonds.", "properties": {}}, "caveats": ["The potential feels no long-range field, and it sets where the ions near the interface end up, and so the interface's dipole. Melting eight pairs again in r²SCAN moved their mean barriers by up to 0.7 eV, and the standard errors leave that out.", "A stack has a gap if r²SCAN gives it over 0.3 eV at its one k-point. The others are averaged in, and the mean is unsound if they are the majority.", "By our own rule, a cell is partly crystallised if its cations' strongest Bragg peak is over half a perfect crystal's. Glassy ones have 0.15 to 0.4 of it, and some lie between.", "The hybrid's gaps of these glasses can miss those of real films by about 2 eV either way. Silica's is 9.9 eV against a measured 8.9 (Afanas'ev and Stesmans, 2000)."], "this_stack": {"electron_barrier_ev": 1.601, "hole_barrier_ev": 2.655, "r2scan_gap_at_one_k_point_ev": 1.704}, "mean_of_all_stacks": {"electron_barrier_ev": 1.316, "hole_barrier_ev": 2.94, "percent_with_a_gap": 100.0}, "partly_crystallised": false, "strongest_bragg_peak_of_the_cations": 0.312, "mean_atom_of_the_channel_faces": {"bonds_to_insulator_anions": 2.125, "bonds_to_insulator_cations": 0.0, "bonds_along_the_face": 0.0, "share_with_under_four_bonds": 0.125}, "largest_force_left_ev_angstrom": 0.4, "quench_ps": 13.8, "structure_from_learned_potential": {"lattice_angstrom": [[11.336, 0.0, 0.0], [0.0, 11.336, 0.0], [0.0, 0.0, 31.17]], "sites_fractional": [["Ga", 0.0489, 0.0351, 0.4676], ["Ga", 0.244, 0.2481, 0.4528], ["Ga", 0.9729, 0.4836, 0.4521], ["Ga", 0.2812, 0.7784, 0.4626], ["Ga", 0.4828, 0.9817, 0.4556], ["Ga", 0.7612, 0.2637, 0.4493], ["Ga", 0.4595, 0.4526, 0.4587], ["Ga", 0.729, 0.7168, 0.4434], ["As", 0.1178, 0.3748, 0.4093], ["As", 0.3766, 0.122, 0.4098], ["As", 0.1348, 0.8842, 0.4153], ["As", 0.3708, 0.6193, 0.4167], ["As", 0.6156, 0.3739, 0.4079], ["As", 0.8844, 0.116, 0.4161], ["As", 0.6234, 0.8749, 0.4097], ["As", 0.8828, 0.6257, 0.4038], ["Ga", 0.9967, 0.2463, 0.365], ["Ga", 0.2501, 0.9999, 0.3644], ["Ga", 0.0108, 0.7604, 0.3646], ["Ga", 0.247, 0.5022, 0.3659], ["Ga", 0.4982, 0.2456, 0.363], ["Ga", 0.7546, 0.001, 0.3655], ["Ga", 0.4953, 0.7431, 0.3657], ["Ga", 0.7466, 0.4988, 0.3624], ["As", 0.125, 0.125, 0.3182], ["As", 0.375, 0.375, 0.3182], ["As", 0.125, 0.625, 0.3182], ["As", 0.375, 0.875, 0.3182], ["As", 0.625, 0.125, 0.3182], ["As", 0.875, 0.375, 0.3182], ["As", 0.625, 0.625, 0.3182], ["As", 0.875, 0.875, 0.3182], ["Ga", 0.0, 0.0, 0.2728], ["Ga", 0.25, 0.25, 0.2728], ["Ga", 0.0, 0.5, 0.2728], ["Ga", 0.25, 0.75, 0.2728], ["Ga", 0.5, 0.0, 0.2728], ["Ga", 0.75, 0.25, 0.2728], ["Ga", 0.5, 0.5, 0.2728], ["Ga", 0.75, 0.75, 0.2728], ["As", 0.125, 0.375, 0.2273], ["As", 0.375, 0.125, 0.2273], ["As", 0.125, 0.875, 0.2273], ["As", 0.375, 0.625, 0.2273], ["As", 0.625, 0.375, 0.2273], ["As", 0.875, 0.125, 0.2273], ["As", 0.625, 0.875, 0.2273], ["As", 0.875, 0.625, 0.2273], ["Ga", 0.0, 0.25, 0.1818], ["Ga", 0.25, 0.0, 0.1818], ["Ga", 0.0, 0.75, 0.1818], ["Ga", 0.25, 0.5, 0.1818], ["Ga", 0.5, 0.25, 0.1818], ["Ga", 0.75, 0.0, 0.1818], ["Ga", 0.5, 0.75, 0.1818], ["Ga", 0.75, 0.5, 0.1818], ["As", 0.125, 0.125, 0.1364], ["As", 0.375, 0.375, 0.1364], ["As", 0.125, 0.625, 0.1364], ["As", 0.375, 0.875, 0.1364], ["As", 0.625, 0.125, 0.1364], ["As", 0.875, 0.375, 0.1364], ["As", 0.625, 0.625, 0.1364], ["As", 0.875, 0.875, 0.1364], ["Ga", 0.9993, 0.0047, 0.0921], ["Ga", 0.2484, 0.2556, 0.0865], ["Ga", 0.9963, 0.4989, 0.0906], ["Ga", 0.2497, 0.754, 0.0896], ["Ga", 0.4968, 0.0082, 0.0869], ["Ga", 0.751, 0.25, 0.0888], ["Ga", 0.4913, 0.5051, 0.0891], ["Ga", 0.7451, 0.7564, 0.0914], ["As", 0.1173, 0.3862, 0.0406], ["As", 0.3764, 0.1381, 0.0368], ["As", 0.1201, 0.885, 0.0458], ["As", 0.3739, 0.6376, 0.0422], ["As", 0.6241, 0.3821, 0.0443], ["As", 0.8873, 0.1287, 0.0432], ["As", 0.6302, 0.8816, 0.0428], ["As", 0.875, 0.6349, 0.0483], ["Ga", 0.0241, 0.2389, 0.9918], ["Ga", 0.2275, 0.0163, 0.9964], ["Ga", 0.9982, 0.7539, 0.0005], ["Ga", 0.2091, 0.5504, 0.9984], ["Ga", 0.514, 0.2735, 0.9888], ["Ga", 0.7914, 0.9737, 1.0], ["Ga", 0.5102, 0.76, 0.9926], ["Ga", 0.7356, 0.533, 0.0042], ["O", 0.5708, 0.1578, 0.9492], ["O", 0.4745, 0.619, 0.6808], ["Ta", 0.3306, 0.1147, 0.5824], ["Ta", 0.3126, 0.8043, 0.923], ["O", 0.0574, 0.5145, 0.8042], ["Zr", 0.7218, 0.005, 0.8266], ["Zr", 0.14, 0.5959, 0.7481], ["O", 0.1518, 0.0615, 0.602], ["O", 0.2171, 0.6624, 0.8068], ["O", 0.3392, 0.0799, 0.6439], ["O", 0.26, 0.2651, 0.5781], ["Zr", 0.4693, 0.4595, 0.7188], ["O", 0.7729, 0.8239, 0.7937], ["Ta", 0.1206, 0.6275, 0.5404], ["O", 0.5708, 0.1023, 0.6687], ["Zr", 0.739, 0.4194, 0.7966], ["Ta", 0.4992, 0.0187, 0.9258], ["Zr", 0.3705, 0.3912, 0.5519], ["O", 0.3977, 0.8893, 0.8821], ["O", 0.4159, 0.1267, 0.7839], ["O", 0.8709, 0.8958, 0.7297], ["O", 0.6756, 0.2638, 0.5033], ["O", 0.2103, 0.9239, 0.9438], ["O", 0.4825, 0.6676, 0.8154], ["O", 0.4153, 0.8537, 0.4838], ["O", 0.0819, 0.8645, 0.6382], ["O", 0.6374, 0.6449, 0.9722], ["O", 0.5516, 0.0323, 0.5058], ["Zr", 0.8549, 0.5463, 0.6167], ["O", 0.377, 0.3943, 0.7822], ["Zr", 0.3575, 0.5443, 0.8153], ["Zr", 0.0888, 0.1016, 0.7973], ["Zr", 0.5153, 0.8617, 0.5489], ["O", 0.6297, 0.7087, 0.8832], ["O", 0.9334, 0.6913, 0.6519], ["O", 0.3624, 0.8624, 0.7738], ["O", 0.1829, 0.277, 0.8931], ["O", 0.7297, 0.8239, 0.6784], ["Ta", 0.3154, 0.24, 0.7602], ["Zr", 0.8659, 0.084, 0.7334], ["O", 0.5353, 0.9121, 0.7097], ["O", 0.6507, 0.275, 0.8149], ["O", 0.5979, 0.7307, 0.7514], ["O", 0.0296, 0.5098, 0.8891], ["O", 0.6704, 0.4382, 0.8852], ["O", 0.4926, 0.3936, 0.9466], ["O", 0.7016, 0.0305, 0.7573], ["Zr", 0.5211, 0.6297, 0.616], ["O", 0.9819, 0.2033, 0.7516], ["O", 0.1764, 0.2713, 0.7977], ["O", 0.2259, 0.4734, 0.8547], ["O", 0.2075, 0.1252, 0.7331], ["O", 0.8066, 0.061, 0.9505], ["Zr", 0.1413, 0.0996, 0.6684], ["O", 0.0203, 0.564, 0.4996], ["O", 0.3531, 0.0967, 0.9221], ["O", 0.688, 0.8364, 0.538], ["O", 0.3684, 0.3064, 0.7089], ["Ta", 0.6873, 0.8632, 0.7335], ["Zr", 0.1791, 0.0993, 0.9011], ["O", 0.0466, 0.5685, 0.5963], ["O", 0.0785, 0.4476, 0.7205], ["O", 0.7366, 0.5929, 0.8153], ["O", 0.8435, 0.9433, 0.6116], ["O", 0.5838, 0.3667, 0.6753], ["O", 0.0181, 0.0137, 0.9052], ["O", 0.989, 0.78, 0.562], ["Zr", 0.0688, 0.3579, 0.8451], ["O", 0.3428, 0.3528, 0.4809], ["O", 0.6978, 0.6156, 0.4848], ["O", 0.5573, 0.0634, 0.8682], ["O", 0.1397, 0.1372, 0.9704], ["O", 0.8018, 0.2071, 0.69], ["Zr", 0.904, 0.8692, 0.6629], ["Zr", 0.4013, 0.974, 0.8181], ["O", 0.8807, 0.4209, 0.659], ["O", 0.764, 0.066, 0.5424], ["O", 0.6925, 0.6056, 0.6193], ["Zr", 0.556, 0.5502, 0.9198], ["O", 0.0648, 0.2497, 0.6694], ["O", 0.2087, 0.7343, 0.5895], ["O", 0.8464, 0.3921, 0.7481], ["O", 0.3477, 0.8599, 0.6762], ["O", 0.2595, 0.4654, 0.9535], ["O", 0.2412, 0.5208, 0.5389], ["Ta", 0.959, 0.3453, 0.7058], ["O", 0.4244, 0.9022, 0.9679], ["O", 0.0926, 0.9271, 0.7783], ["O", 0.4301, 0.5257, 0.8774], ["O", 0.5239, 0.8294, 0.6207], ["O", 0.7721, 0.1419, 0.8674], ["O", 0.2306, 0.0432, 0.8393], ["O", 0.0059, 0.973, 0.5206], ["Ta", 0.659, 0.2336, 0.6578], ["O", 0.0212, 0.1781, 0.8511], ["O", 0.6674, 0.232, 0.598], ["Ta", 0.4698, 0.9592, 0.6533], ["O", 0.1508, 0.1493, 0.4825], ["O", 0.8004, 0.4475, 0.961], ["Ta", 0.1028, 0.6966, 0.6353], ["O", 0.8108, 0.4731, 0.5612], ["Ta", 0.7578, 0.7984, 0.9188], ["O", 0.4367, 0.2825, 0.8686], ["O", 0.5005, 0.0267, 0.5893], ["Zr", 0.3235, 0.3876, 0.9044], ["O", 0.1174, 0.6702, 0.976], ["Ta", 0.634, 0.7206, 0.8204], ["Zr", 0.1319, 0.9059, 0.567], ["O", 0.9941, 0.7482, 0.8369], ["Zr", 0.8501, 0.4784, 0.9026], ["O", 0.1825, 0.7627, 0.5094], ["Ta", 0.1016, 0.6262, 0.8521], ["O", 0.9024, 0.0196, 0.7992], ["O", 0.0102, 0.7165, 0.7491], ["O", 0.3372, 0.5939, 0.7456], ["O", 0.6291, 0.8959, 0.937], ["O", 0.4556, 0.2169, 0.5519], ["Zr", 0.7076, 0.4617, 0.5126], ["O", 0.4445, 0.4767, 0.5994], ["O", 0.597, 0.4657, 0.7585], ["O", 0.1773, 0.6513, 0.6847], ["O", 0.2093, 0.7119, 0.8896], ["O", 0.4244, 0.6883, 0.9435], ["O", 0.477, 0.6985, 0.5578], ["Zr", 0.6, 0.259, 0.8743], ["Ta", 0.8979, 0.1236, 0.9076], ["Zr", 0.8456, 0.9055, 0.5511], ["O", 0.2983, 0.9754, 0.5496], ["O", 0.841, 0.3977, 0.4705], ["O", 0.5774, 0.8957, 0.8166], ["Zr", 0.4173, 0.7601, 0.7243], ["O", 0.797, 0.8952, 0.8736], ["O", 0.9514, 0.2612, 0.9363], ["O", 0.8618, 0.8338, 0.9702], ["O", 0.9838, 0.0293, 0.6851], ["O", 0.8821, 0.3813, 0.8459], ["Ta", 0.6224, 0.1487, 0.5435], ["O", 0.8382, 0.6529, 0.909], ["O", 0.5247, 0.4549, 0.514], ["Ta", 0.9586, 0.837, 0.7858]]}, "structure_after_r2scan": {"lattice_angstrom": [[11.336, 0.0, 0.0], [0.0, 11.336, 0.0], [0.0, 0.0, 31.17]], "sites_fractional": [["Ga", 0.0379, 0.0306, 0.464], ["Ga", 0.2386, 0.2399, 0.4541], ["Ga", 0.9777, 0.4798, 0.4531], ["Ga", 0.2774, 0.7705, 0.4632], ["Ga", 0.4787, 0.9726, 0.4595], ["Ga", 0.7633, 0.2665, 0.4458], ["Ga", 0.457, 0.4427, 0.4614], ["Ga", 0.7301, 0.7173, 0.444], ["As", 0.1202, 0.3722, 0.4094], ["As", 0.376, 0.1163, 0.4122], ["As", 0.1355, 0.881, 0.4155], ["As", 0.37, 0.6125, 0.4184], ["As", 0.6131, 0.3756, 0.4074], ["As", 0.8809, 0.1146, 0.4138], ["As", 0.6201, 0.8726, 0.411], ["As", 0.8857, 0.6256, 0.4056], ["Ga", 0.9972, 0.2461, 0.3645], ["Ga", 0.2505, 0.999, 0.3646], ["Ga", 0.0106, 0.7593, 0.3646], ["Ga", 0.2466, 0.5006, 0.3657], ["Ga", 0.496, 0.243, 0.3636], ["Ga", 0.7504, 0.9985, 0.365], ["Ga", 0.4936, 0.7405, 0.3662], ["Ga", 0.7477, 0.5005, 0.3629], ["As", 0.125, 0.125, 0.3182], ["As", 0.375, 0.375, 0.3182], ["As", 0.125, 0.625, 0.3182], ["As", 0.375, 0.875, 0.3182], ["As", 0.625, 0.125, 0.3182], ["As", 0.875, 0.375, 0.3182], ["As", 0.625, 0.625, 0.3182], ["As", 0.875, 0.875, 0.3182], ["Ga", 0.0, 0.0, 0.2728], ["Ga", 0.25, 0.25, 0.2728], ["Ga", 0.0, 0.5, 0.2728], ["Ga", 0.25, 0.75, 0.2728], ["Ga", 0.5, 0.0, 0.2728], ["Ga", 0.75, 0.25, 0.2728], ["Ga", 0.5, 0.5, 0.2728], ["Ga", 0.75, 0.75, 0.2728], ["As", 0.125, 0.375, 0.2273], ["As", 0.375, 0.125, 0.2273], ["As", 0.125, 0.875, 0.2273], ["As", 0.375, 0.625, 0.2273], ["As", 0.625, 0.375, 0.2273], ["As", 0.875, 0.125, 0.2273], ["As", 0.625, 0.875, 0.2273], ["As", 0.875, 0.625, 0.2273], ["Ga", 0.0, 0.25, 0.1818], ["Ga", 0.25, 0.0, 0.1818], ["Ga", 0.0, 0.75, 0.1818], ["Ga", 0.25, 0.5, 0.1818], ["Ga", 0.5, 0.25, 0.1818], ["Ga", 0.75, 0.0, 0.1818], ["Ga", 0.5, 0.75, 0.1818], ["Ga", 0.75, 0.5, 0.1818], ["As", 0.125, 0.125, 0.1364], ["As", 0.375, 0.375, 0.1364], ["As", 0.125, 0.625, 0.1364], ["As", 0.375, 0.875, 0.1364], ["As", 0.625, 0.125, 0.1364], ["As", 0.875, 0.375, 0.1364], ["As", 0.625, 0.625, 0.1364], ["As", 0.875, 0.875, 0.1364], ["Ga", 0.0007, 0.0027, 0.0909], ["Ga", 0.2465, 0.2551, 0.087], ["Ga", 0.9986, 0.4965, 0.0901], ["Ga", 0.2529, 0.7494, 0.09], ["Ga", 0.4976, 0.0057, 0.088], ["Ga", 0.7526, 0.2475, 0.0883], ["Ga", 0.4985, 0.4972, 0.0897], ["Ga", 0.7486, 0.7546, 0.0907], ["As", 0.1147, 0.3778, 0.0396], ["As", 0.3722, 0.1307, 0.0394], ["As", 0.1342, 0.8886, 0.0459], ["As", 0.3812, 0.6289, 0.0443], ["As", 0.624, 0.372, 0.0426], ["As", 0.8817, 0.1201, 0.0417], ["As", 0.6231, 0.8738, 0.0435], ["As", 0.8819, 0.6335, 0.0461], ["Ga", 0.0172, 0.225, 0.99], ["Ga", 0.2464, 0.0046, 0.9899], ["Ga", 0.0263, 0.7481, 0.0035], ["Ga", 0.2274, 0.5342, 0.0003], ["Ga", 0.5028, 0.2493, 0.991], ["Ga", 0.7779, 0.965, 0.999], ["Ga", 0.4992, 0.7595, 0.9908], ["Ga", 0.7429, 0.52, 0.0045], ["O", 0.5487, 0.129, 0.9495], ["O", 0.4692, 0.5815, 0.6829], ["Ta", 0.3072, 0.0882, 0.5849], ["Ta", 0.2753, 0.7663, 0.9293], ["O", 0.0421, 0.476, 0.8041], ["Zr", 0.711, 0.9575, 0.8287], ["Zr", 0.13, 0.5532, 0.7472], ["O", 0.1418, 0.0205, 0.6038], ["O", 0.2047, 0.6201, 0.8055], ["O", 0.3169, 0.0449, 0.6488], ["O", 0.2568, 0.2447, 0.5797], ["Zr", 0.4591, 0.4172, 0.7192], ["O", 0.7605, 0.7837, 0.794], ["Ta", 0.1368, 0.6025, 0.5443], ["O", 0.5587, 0.0599, 0.6641], ["Zr", 0.7339, 0.3873, 0.7952], ["Ta", 0.4754, 0.9867, 0.9269], ["Zr", 0.3798, 0.3616, 0.5549], ["O", 0.3726, 0.8599, 0.8882], ["O", 0.401, 0.0846, 0.7883], ["O", 0.8596, 0.8583, 0.7285], ["O", 0.6727, 0.264, 0.4993], ["O", 0.1805, 0.8996, 0.9411], ["O", 0.4748, 0.6222, 0.814], ["O", 0.4108, 0.8431, 0.4881], ["O", 0.0817, 0.8446, 0.6633], ["O", 0.6427, 0.6266, 0.9694], ["O", 0.5524, 0.0235, 0.5088], ["Zr", 0.8569, 0.5213, 0.6187], ["O", 0.3682, 0.3524, 0.7843], ["Zr", 0.3458, 0.5037, 0.816], ["Zr", 0.0744, 0.0608, 0.7975], ["Zr", 0.513, 0.8312, 0.5511], ["O", 0.6084, 0.6645, 0.8848], ["O", 0.9263, 0.6702, 0.6521], ["O", 0.3526, 0.8203, 0.7776], ["O", 0.1665, 0.2445, 0.8939], ["O", 0.7193, 0.7906, 0.6771], ["Ta", 0.3042, 0.1975, 0.7627], ["Zr", 0.8473, 0.0478, 0.7342], ["O", 0.5234, 0.8738, 0.7105], ["O", 0.6338, 0.2612, 0.8195], ["O", 0.5897, 0.693, 0.7523], ["O", 0.0155, 0.4791, 0.8886], ["O", 0.6587, 0.3969, 0.9011], ["O", 0.4623, 0.3722, 0.9533], ["O", 0.6865, 0.9883, 0.7587], ["Zr", 0.5238, 0.6008, 0.6202], ["O", 0.9691, 0.1605, 0.7524], ["O", 0.1634, 0.2306, 0.7988], ["O", 0.2125, 0.4369, 0.8552], ["O", 0.1948, 0.0797, 0.7361], ["O", 0.7806, 0.0563, 0.9499], ["Zr", 0.1282, 0.0419, 0.6728], ["O", 0.0361, 0.5476, 0.5021], ["O", 0.327, 0.068, 0.9305], ["O", 0.6857, 0.8273, 0.5396], ["O", 0.3601, 0.261, 0.7116], ["Ta", 0.6761, 0.8251, 0.7328], ["Zr", 0.1551, 0.0653, 0.9023], ["O", 0.0407, 0.5668, 0.5943], ["O", 0.08, 0.3984, 0.7221], ["O", 0.726, 0.5534, 0.8185], ["O", 0.7907, 0.951, 0.6149], ["O", 0.569, 0.321, 0.6749], ["O", 0.9892, 0.9913, 0.9105], ["O", 0.9683, 0.8224, 0.5851], ["Zr", 0.0544, 0.3222, 0.8457], ["O", 0.345, 0.3365, 0.4837], ["O", 0.6919, 0.6137, 0.4841], ["O", 0.5312, 0.0289, 0.8706], ["O", 0.1295, 0.1187, 0.9706], ["O", 0.7843, 0.1766, 0.6922], ["Zr", 0.8808, 0.8528, 0.6557], ["Zr", 0.3848, 0.9315, 0.8233], ["O", 0.8897, 0.3887, 0.6582], ["O", 0.7711, 0.0729, 0.5366], ["O", 0.6931, 0.5718, 0.6253], ["Zr", 0.5313, 0.5229, 0.9246], ["O", 0.0593, 0.1994, 0.6721], ["O", 0.1896, 0.734, 0.5907], ["O", 0.8466, 0.3541, 0.7483], ["O", 0.3352, 0.8149, 0.6787], ["O", 0.2382, 0.4515, 0.9517], ["O", 0.2571, 0.5001, 0.5445], ["Ta", 0.9565, 0.3035, 0.705], ["O", 0.3839, 0.8839, 0.9741], ["O", 0.0794, 0.8882, 0.7758], ["O", 0.4166, 0.4917, 0.8791], ["O", 0.5231, 0.7965, 0.6238], ["O", 0.7513, 0.104, 0.865], ["O", 0.2111, 0.0046, 0.8414], ["O", 0.9917, 0.9495, 0.5147], ["Ta", 0.6486, 0.1928, 0.6564], ["O", 0.0062, 0.1406, 0.8519], ["O", 0.6708, 0.2083, 0.5969], ["Ta", 0.448, 0.921, 0.6544], ["O", 0.1283, 0.1519, 0.4805], ["O", 0.8337, 0.4293, 0.9698], ["Ta", 0.0947, 0.6926, 0.641], ["O", 0.8117, 0.4704, 0.56], ["Ta", 0.7352, 0.753, 0.9262], ["O", 0.4239, 0.25, 0.8748], ["O", 0.4449, 0.9714, 0.5904], ["Zr", 0.3047, 0.3557, 0.9069], ["O", 0.1609, 0.681, 0.9769], ["Ta", 0.6222, 0.682, 0.8234], ["Zr", 0.1215, 0.893, 0.5564], ["O", 0.9791, 0.7133, 0.8354], ["Zr", 0.8414, 0.4404, 0.908], ["O", 0.1787, 0.7483, 0.5114], ["Ta", 0.0858, 0.5917, 0.8505], ["O", 0.8892, 0.9771, 0.8005], ["O", 0.9968, 0.6701, 0.7485], ["O", 0.3277, 0.5516, 0.7459], ["O", 0.5888, 0.8543, 0.9431], ["O", 0.4601, 0.1894, 0.5592], ["Zr", 0.7085, 0.4604, 0.5113], ["O", 0.4501, 0.447, 0.6023], ["O", 0.5924, 0.4278, 0.7559], ["O", 0.1664, 0.6086, 0.6835], ["O", 0.193, 0.6803, 0.8876], ["O", 0.4098, 0.6666, 0.947], ["O", 0.4804, 0.6684, 0.5598], ["Zr", 0.5875, 0.2262, 0.8779], ["Ta", 0.8778, 0.1072, 0.9062], ["Zr", 0.8294, 0.9161, 0.5551], ["O", 0.2625, 0.9962, 0.5376], ["O", 0.8434, 0.3957, 0.47], ["O", 0.5624, 0.8535, 0.8204], ["Zr", 0.4109, 0.7201, 0.728], ["O", 0.76, 0.8517, 0.8781], ["O", 0.937, 0.2465, 0.9334], ["O", 0.8343, 0.8223, 0.9702], ["O", 0.9475, 0.0059, 0.682], ["O", 0.8675, 0.3425, 0.8494], ["Ta", 0.6255, 0.1507, 0.5392], ["O", 0.8266, 0.6216, 0.9123], ["O", 0.5266, 0.4408, 0.516], ["Ta", 0.9458, 0.7969, 0.7823]]}, "definitions": "The barrier for holes is the channel's valence edge less the insulator's, and that for electrons is the insulator's conduction edge less the channel's. By our own rule, the glass's valence edge passes over one filled level for every 20 anions, which in oxides usually puts it 0.2 to 0.7 eV under the highest, and with nitrogen can put it further. Its conduction edge passes over up to as many empty levels that are spread over fewer than ten atoms.", "run_times": ["r²SCAN and HSE06 on the channel's crystal in our DFT code (8 atoms): 46 s on 16 vCPUs (Intel Xeon).", "melt, quench and vibrations of the glass with PET-MAD, 6 runs (96 atoms): 2,016 to 2,925 s each on 4 vCPUs (AMD EPYC).", "r²SCAN relaxation of the glass in our DFT code, 6 runs (96 atoms): 234 to 653 s each on 16 vCPUs (AMD EPYC, Intel Xeon).", "levels of the glass in our DFT code, once with HSE06 and twice with dielectric-dependent PBE0, 6 runs (96 atoms): 194 to 673 s each on 16 vCPUs (AMD EPYC, Intel Xeon).", "melt and quench of the insulator on the channel with PET-MAD, 10 runs (228 atoms): 960 to 3,645 s each on 16 vCPUs (AMD EPYC).", "r²SCAN relaxation of the stack in our DFT code, 10 runs (228 atoms): 246 to 506 s each on 16 vCPUs (AMD EPYC, Intel Xeon)."]}